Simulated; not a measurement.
{"formula": "CsCuUSe3", "space_group": "Cmcm", "property": "a calculation that gave no result", "of": {"calculation": "harmonic phonons", "settings": {"functional": "r2SCAN", "listed": true, "wide": true}}, "method": {"name": "harmonic phonons, for the crystal as relaxed in r²SCAN+rVV10", "program": "dft"}, "notes": ["The remaining notes are on the crystal's structure and ground state.", "A partly filled 5f shell has several states in r²SCAN, and a calculation can end in one that is up to 0.1 eV per atom above the lowest, with another gap and another ranking of the magnetic orders.", "The ground state's moments on uranium are the spins alone, without the orbital moments that spin–orbit coupling brings. The real moments on uranium, and their order, may be quite different, or they may vanish.", "r²SCAN puts the filled 5f levels of uranium too high and the empty ones too low, so the real gap may be much wider than r²SCAN's.", "With spin–orbit coupling a gap in r²SCAN+rVV10 is usually too narrow, so it needn't be nearer the real one than the gap without.", "r²SCAN+rVV10 can choose the wrong magnetic order, or give one to a crystal that really has none."], "caution": "Some of these results are doubtful; see the notes after them.", "structure": {"cell": {"a": 4.11, "b": 15.735, "c": 10.737}, "sites": [["Cs", "4c", 0, 0.259, 0.25], ["Cu", "4c", 0, 0.5358, 0.25], ["U", "4a", 0, 0, 0], ["Se", "4c", 0, 0.9456, 0.25], ["Se", "8f", 0, 0.3808, 0.5603]], "relaxed_in": "r²SCAN+rVV10", "starting_structure": "a measured one from the Crystallography Open Database"}, "ground_state": {"method": "r²SCAN+rVV10", "program": "dft", "energy_above_hull_meV_per_atom": 0, "magnetic_order": "ferromagnetic", "kind_of_order_is_decided_in_this_method": false}, "notes_on_the_results": {"notes": ["The spectrum isn't settled, since shifts of the atoms by about 0.003 Å changed the energy or the moments by more than harmonic forces allow.", "The remaining notes are on the crystal's structure and ground state.", "The magnetic order is undecided, since the lowest states are too close to rank with confidence."]}, "run_times": {"this_calculation": ["r²SCAN+rVV10 single point (12 atoms, 192 k-points, spin-polarised): 11 min on 16 vCPUs (AMD EPYC).", "r²SCAN+rVV10 single point, 14 runs (12 atoms, 192 k-points, spin-polarised): 8.8 to 25 min each on 32 vCPUs (AMD EPYC), summing to 3.9 h.", "r²SCAN+rVV10 single point, with its SCF unconverged, 16 runs (12 atoms, 192 k-points, spin-polarised): 13 to 39 min each on 16 vCPUs (AMD EPYC), summing to 6.9 h.", "Together these used 238 vCPU-hours."]}}